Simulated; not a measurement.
{"formula": "Ba2InGaN", "space_group": "P2_1/m", "property": "orbital make-up of the electronic states", "method": {"name": "r²SCAN+rVV10, with Löwdin's projections of the states", "program": "our DFT code", "known_error": "In our tests on 61 crystals, our DFT code and VASP agreed within 0.05 eV on a centre and 1 point on a share nine times in ten, but another choice of orbitals often changes a share by 10 to 60% of itself, and typically moves a centre by 0.1 eV, or by 0.3 for an early metal's d and 0.7 for a metal's p."}, "notes": ["Our DFT code projects the states on free atoms' orbitals, made orthogonal by Löwdin's method, and our own script averages over energy, so counts and shares are approximate.", "A shell's centre is the mean energy of the middle 80% of its filled states, over all its element's atoms, and its marks are the means around their 10% and 90% points. Its count includes its share of the bonds, so a formally empty shell has one too.", "What a shell has below the lowest energy that is counted, as in the 2s bands of N, O and F, is left out, so its count can be short.", "Energies are from the Fermi level, and states are counted down to −12 eV, or −17 for Ba 5p, In 5s and Ga 4s. A shell may have gaps between its marks, so its centre is a mean and needn't be a level. Weight in a distant band can pull a mark far out, and the centre too.", "Densities of states are of both spins, and are converged to about 5%, except beside narrow peaks and in dips. Those at the Fermi level are averaged over about 0.1 eV, so beside a steep edge they take in its tail.", "The rest of the states lies in shells that aren't named, such as most elements' outer s, or in no orbital, as between the atoms. Most metals' empty p shells aren't projected on, so their neighbours' counts and shares take in part of that weight.", "The empty d shell of Ba is projected on for the shares, and not for the counts.", "The d shell of Ba is wide enough to take in part of the neighbours' states, so its weight at the Fermi level can be too high.", "These states are calculated without spin–orbit coupling, which would split Ba 5p and In 5p."], "values": {"filled_shells": {"Ba 5p": {"electrons_per_atom": 5.9, "centre_eV": -13.45, "lower_mark_eV": -14.1, "upper_mark_eV": -12.6}, "In 5s": {"electrons_per_atom": 1.4, "centre_eV": -4.89, "lower_mark_eV": -7.2, "upper_mark_eV": -1.6}, "In 5p": {"electrons_per_atom": 2.5, "centre_eV": -1.13, "lower_mark_eV": -4.3, "upper_mark_eV": -0.2}, "Ga 4s": {"electrons_per_atom": 1.1, "centre_eV": -6.39, "lower_mark_eV": -12.4, "upper_mark_eV": -3.0}, "Ga 4p": {"electrons_per_atom": 1.9, "centre_eV": -2.33, "lower_mark_eV": -5.8, "upper_mark_eV": -0.3}, "N 2p": {"electrons_per_atom": 4.5, "centre_eV": -2.36, "lower_mark_eV": -4.1, "upper_mark_eV": -1.1}}, "states_at_the_fermi_level_per_eV_per_atom": 0.39, "mean_states_per_eV_per_atom_in_ranges_from_the_fermi_level": {"−1.5 to 0 eV": 0.52, "−0.3 to 0 eV": 0.42, "0 to 0.3 eV": 0.36, "0 to 1.5 eV": 0.38}, "shares_at_the_fermi_level_percent": {"In 5p": 40, "Ba 5d": 30, "Ga 4p": 17, "N 2p": 6, "In 5s": 1, "Ga 4s": 1, "the rest": 5}, "states_at_the_fermi_level_per_eV_per_atom_of_its_element": {"Ba 5d": 0.29, "In 5s": 0.017, "In 5p": 0.78, "Ga 4s": 0.014, "Ga 4p": 0.32, "N 2p": 0.12}}, "structure": {"cell": {"a": 7.656, "b": 4.179, "c": 9.708, "beta": 108.97}, "sites": [["Ba", "2e", 0.1888, 0.25, 0.3719], ["Ba", "2e", 0.1946, 0.25, 0.9631], ["In", "2e", 0.671, 0.25, 0.2997], ["Ga", "2e", 0.5643, 0.25, 0.7666], ["N", "2e", 0.8239, 0.25, 0.8345]], "relaxed_in": "r²SCAN+rVV10", "starting_structure": "a calculated one from the Alexandria database"}, "ground_state": {"method": "r²SCAN+rVV10", "program": "our DFT code", "energy_above_hull_meV_per_atom": 46, "magnetic_order": "none"}, "notes_on_the_results": {"notes": ["Within 1.5 eV of the Fermi level the density of states, per eV and atom and averaged over about 0.1 eV, is highest (0.84) at −0.65 eV. It stays above half of that from −0.88 to −0.18 eV. Within 1.5 eV of the Fermi level it is lowest (0.14) at −1.05 eV."]}, "run_times": {"this_property": ["Our DFT code, r²SCAN+rVV10 single point with density of states, 2 runs (10 atoms, 180 k-points, 1,008-point k-mesh for the density of states): 59 s each on 16 vCPUs (AMD EPYC).", "Of these, the runs added for the analysis of the shells (methods run: r²SCAN+rVV10) used 16 vCPU-minutes.", "Of these, the runs added for the analysis of the Fermi level (methods run: r²SCAN+rVV10) used 16 vCPU-minutes.", "A calculation may also rest on runs that weren't added for it."]}}